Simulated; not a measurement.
{"formula": "Zr2NiPd", "space_group": "Amm2", "property": "electric field gradients and quadrupole couplings", "method": {"name": "r²SCAN", "program": "our DFT code", "known_error": "In our tests on 74 crystals, 83 quadrupole couplings of various elements lay typically 10% from the measured ones, and within 25% four times in five, though small ones can be far off."}, "notes": ["The gradients are for atoms at rest. Vzz is the tensor's principal value of largest size. A coupling is the size of eQVzz/h, for the isotope's tabulated quadrupole moment Q (Stone, IAEA, INDC(NDS)-0833, 2021). A site's number counts its element's sites in the structure's order.", "The gradient at Pd is what is left of large parts that cancel. In our repeats of gradients over 0.3 × 10²¹ V/m² that passed our other checks, our DFT code's and VASP's sizes differed by over a quarter at 3 of 36 sites of Pd and 12 of 55 of Pt.", "The gradient at Ni is less sure than the known error says. In our repeats of gradients over 0.3 × 10²¹ V/m² that passed our other checks, our DFT code's and VASP's sizes differed by over a quarter at 17 of 48 sites of Ni and 12 of 44 of Ir, against 4% of all others."], "caution": "Some of these results are doubtful; see the notes after them.", "structure": {"cell": {"a": 4.178, "b": 3.347, "c": 10.22}, "sites": [["Zr", "2a", 0, 0, 0], ["Zr", "2b", 0.5, 0, 0.2816], ["Ni", "2a", 0, 0, 0.7332], ["Pd", "2b", 0.5, 0, 0.5594]], "relaxed_in": "r²SCAN", "starting_structure": "a calculated one from the Open Quantum Materials Database"}, "values": {"sites": {"Zr1": {"Vzz_1e21_V_per_m2": 2.63, "asymmetry": 0.34, "isotope": "91Zr", "quadrupole_coupling_size_MHz": 11.2, "highest_NQR_line_MHz": 3.29}, "Zr2": {"Vzz_1e21_V_per_m2": -1.57, "asymmetry": 0.26, "isotope": "91Zr", "quadrupole_coupling_size_MHz": 6.69, "highest_NQR_line_MHz": 1.98}, "Ni": {"Vzz_1e21_V_per_m2": 3.58, "asymmetry": 0.92, "Vzz_axis": "along b", "isotope": "61Ni", "quadrupole_coupling_size_MHz": 14.0, "highest_NQR_line_MHz": 7.93}, "Pd": {"Vzz_1e21_V_per_m2": 11.0, "asymmetry": 0.39, "isotope": "105Pd", "quadrupole_coupling_size_MHz": 176, "highest_NQR_line_MHz": 51.4}}}, "ground_state": {"method": "r²SCAN", "program": "our DFT code", "energy_above_hull_meV_per_atom": 28, "magnetic_order": "none"}, "notes_on_the_results": {"notes": ["By Löwdin's projections, Ni's d orbitals hold 8.80 electrons, and dxy + dx²−y² − (dxz + dyz)/2 − dz² is −0.06, with z along the axis of Vzz. These counts move charge from anions to cations, so they compare only between sites with like neighbours, and to about 0.03 electron. A positive imbalance makes Vzz more positive, but uneven p orbitals, which aren't counted, often outweigh it.", "At Zr1, Zr2 and Pd, a coarser mesh of k-points may change the gradient by up to a quarter, or by 0.04 × 10²¹ V/m² where it is small.", "Where the asymmetry is near 1, Vzz's sign and axis say little."]}, "run_times": {"this_property": ["Our DFT code, r²SCAN single point with electric field gradients, 2 runs (4 atoms): 22 s (5,616 k-points) and 47 s (13,824 k-points) on 16 vCPUs (AMD EPYC).", "Our DFT code, r²SCAN single point (4 atoms, 3,000 k-points): 59 s on 4 vCPUs (AMD EPYC).", "Together these used 22 vCPU-minutes."]}}